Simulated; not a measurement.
{"material": "amorphous Si₅₅B₄₅ oxynitride with 37% N", "family": "silicate glasses and oxynitrides", "design": {"base": "Si", "second": "B", "second_percent": 45, "third": null, "third_percent": 0, "fourth": null, "fourth_percent": 0, "nitrogen": 37}, "nominal_atomic_percent": {"B": 18.02, "N": 22.19, "O": 37.78, "Si": 22.02}, "method": "One cell of this glass, which learned potentials quenched from the melt and DFT then relaxed. One cell's values scatter about the glass's. Springs kept the hot anions from pairing. So fast a quench leaves more disorder than a real glass has, and the composition may really crystallise or unmix. VASP then calculated the cells in r²SCAN+rVV10 at one k-point, without spin. A learned potential proposes how the ions follow a strain or a field, and directions in which it slides are pinned. That can leave one cell's modulus a fifth too high. The moduli are Voigt's averages, an upper bound. Neighbours are counted within 1.32 times the cation's usual distance to its three nearest anions, and their means are over the cations. The mean bond length averages each kind of bond's median. The formation energy is from the elements' crystals and molecules, with no correction. The electrons' responses are plain r²SCAN's. The spectrum is of independent electrons on a finer mesh, with the empty bands raised by HSE06's shift. Tauc's line is fitted where α is 30,000 to 200,000 per cm, and no gap is given where it ends well below the cells' lowest transitions. The index is at 633 nm, from ε∞ in a finite field, with that spectrum's dispersion.", "check_against_measurements": {"summary": "Against measurements on dense films and bulk glasses of oxides and oxynitrides, this method's mean error, and its root-mean-square error in a change, were: density 1% low and 5% (45 cases); Young's modulus 18% low and 21% (29 cases); index 1% high and 3% (34 cases); dielectric constant κ 3% low and 37% (76 cases); Tauc gap 13% low and 23% (31 cases, and 1 with no value). Over amorphous materials of all sorts, they were 1% high and 2% for 50 bond lengths, and 1% high and 13% for 53 coordination numbers. No formation energy or thermal conductivity was compared.", "properties": {"density": {"bar": "met", "least_change_taken_as_resolved": "12%"}, "Young's modulus": {"bar": "missed, with an error in a change of 21% (23% among films), against a bar of 11% and 64% for predicting no change", "least_change_taken_as_resolved": "26%"}, "refractive index": {"bar": "missed, with an error in a change of 4.1% among films, against a bar of 3.5% and 19% for predicting no change", "least_change_taken_as_resolved": "7%"}, "dielectric constant κ": {"bar": "missed, with an error in a change of 37% (45% among films), against a bar of 15% and 90% for predicting no change", "least_change_taken_as_resolved": "57%"}, "Tauc gap": {"bar": "missed, with an error in a change of 23%, against a bar of 9% and 39% for predicting no change", "least_change_taken_as_resolved": "26%"}, "mean bond length": {"bar": "missed, with an error in a change of 2.7% among films, against a bar of 2% and 22% for predicting no change", "least_change_taken_as_resolved": "4%"}, "mean coordination number": {"bar": "missed, with an error in a change of 13% (15% among films), against a bar of 10% and 69% for predicting no change", "least_change_taken_as_resolved": "17%"}}}, "caution": "Some of these results are doubtful; see the notes after them.", "atoms_in_the_cell": {"B": 18, "N": 22, "O": 38, "Si": 22}, "density_g_per_cm3": 2.386, "youngs_modulus_gpa": 101.047, "mean_coordination": 3.6, "mean_bond_length_angstrom": 1.575, "formation_energy_ev_per_atom": -2.002, "static_dielectric_constant": 5.035, "refractive_index": 1.663, "tauc_gap_ev": 5.505, "bulk_modulus_gpa": 75.101, "shear_modulus_gpa": 39.603, "electronic_dielectric_constant": 2.716, "hse06_gap_between_levels_at_gamma_ev": 4.788, "failures": [], "structure_from_the_learned_potential": {"cubic_cell_side_angstrom": 10.723, "positions_angstrom": {"B": [[6.703, 2.044, 0.558], [2.36, 8.091, 2.767], [0.134, 8.272, 4.432], [1.737, 7.746, 5.369], [10.269, 4.294, 0.635], [8.796, 1.448, 5.711], [7.785, 6.6, 7.93], [4.506, 8.928, 1.511], [7.126, 1.64, 7.586], [7.408, 9.316, 10.536], [8.667, 9.885, 4.091], [7.854, 4.003, 7.627], [4.934, 0.387, 0.334], [9.262, 7.888, 2.883], [6.388, 4.307, 2.939], [7.174, 0.389, 4.409], [1.112, 8.167, 9.724], [4.609, 5.232, 8.181]], "N": [[4.723, 6.513, 8.849], [0.147, 5.097, 1.66], [4.602, 7.434, 5.864], [0.125, 7.535, 5.711], [9.627, 8.909, 3.853], [4.715, 5.051, 6.737], [1.467, 8.262, 3.91], [7.294, 10.029, 3.465], [7.543, 4.603, 2.053], [8.532, 0.324, 4.957], [6.835, 3.008, 7.357], [5.261, 10.242, 1.447], [4.227, 10.631, 9.874], [6.785, 9.459, 9.448], [0.475, 6.997, 10.315], [2.232, 6.316, 5.683], [0.157, 2.957, 0.8], [2.258, 8.9, 6.19], [2.107, 6.937, 1.89], [2.673, 4.04, 2.329], [4.762, 9.15, 7.624], [9.303, 4.925, 10.43]], "O": [[7.476, 5.292, 7.655], [6.93, 7.517, 7.467], [7.399, 1.212, 1.422], [8.885, 6.974, 8.66], [9.15, 3.66, 7.894], [8.159, 7.111, 3.106], [4.221, 5.546, 0.797], [3.746, 1.81, 3.862], [0.231, 2.129, 7.015], [4.292, 10.37, 5.251], [6.239, 0.743, 7.97], [2.082, 10.622, 8.205], [10.54, 10.262, 7.12], [0.216, 5.523, 7.951], [0.888, 3.358, 9.033], [0.249, 4.372, 6.006], [10.216, 1.159, 9.372], [1.873, 1.137, 10.473], [3.47, 8.88, 2.424], [7.232, 3.153, 10.667], [6.669, 5.893, 10.572], [5.458, 1.647, 0.18], [9.072, 2.679, 5.246], [0.413, 3.13, 3.584], [4.448, 2.13, 6.442], [1.862, 9.142, 10.372], [6.681, 4.973, 4.14], [4.941, 7.948, 0.638], [8.541, 1.239, 7.179], [10.122, 7.657, 1.874], [4.039, 6.194, 3.517], [4.658, 3.936, 8.726], [0.865, 8.269, 8.391], [9.364, 5.058, 4.19], [5.293, 3.562, 2.71], [3.647, 4.194, 4.813], [6.222, 1.282, 4.732], [7.885, 9.344, 1.027]], "Si": [[0.03, 3.687, 7.662], [0.557, 6.696, 1.29], [6.906, 10.425, 1.888], [4.606, 1.203, 5.104], [5.12, 6.503, 10.563], [1.025, 3.709, 2.164], [7.652, 4.68, 0.345], [2.543, 10.54, 9.752], [10.149, 0.95, 7.773], [3.948, 9.027, 6.117], [5.294, 7.507, 7.458], [0.637, 2.13, 10.117], [1.259, 9.482, 7.371], [5.108, 3.436, 7.179], [3.292, 5.715, 2.143], [3.902, 5.836, 5.303], [10.052, 6.125, 9.377], [0.715, 6.07, 6.311], [10.141, 3.744, 4.672], [3.818, 3.388, 3.46], [8.039, 5.541, 3.389], [5.468, 10.178, 8.712]]}}, "structure_relaxed_by_dft": {"cubic_cell_side_angstrom": 10.635, "positions_angstrom": {"B": [[6.615, 2.042, 0.57], [2.328, 8.011, 2.742], [0.101, 8.2, 4.405], [1.735, 7.682, 5.307], [10.162, 4.241, 0.652], [8.727, 1.503, 5.687], [7.806, 6.553, 7.695], [4.479, 8.855, 1.539], [7.056, 1.673, 7.576], [7.374, 9.228, 10.475], [8.583, 9.829, 4.096], [7.849, 3.997, 7.431], [4.861, 0.393, 0.366], [9.123, 7.861, 2.84], [6.346, 4.24, 2.904], [7.148, 0.466, 4.386], [1.133, 8.054, 9.643], [4.546, 5.203, 8.131]], "N": [[4.678, 6.493, 8.775], [0.11, 5.046, 1.682], [4.586, 7.379, 5.786], [0.122, 7.486, 5.702], [9.514, 8.831, 3.84], [4.672, 5.016, 6.693], [1.41, 8.158, 3.852], [7.194, 9.962, 3.507], [7.504, 4.559, 2.041], [8.541, 0.413, 4.876], [6.782, 3.033, 7.298], [5.2, 10.17, 1.472], [4.19, 10.504, 9.821], [6.759, 9.365, 9.379], [0.471, 6.915, 10.233], [2.223, 6.247, 5.623], [0.127, 2.901, 0.817], [2.264, 8.857, 6.087], [2.082, 6.876, 1.848], [2.636, 3.994, 2.301], [4.751, 9.103, 7.539], [9.228, 4.873, 10.341]], "O": [[7.643, 5.304, 7.147], [6.894, 7.473, 7.37], [7.316, 1.225, 1.448], [8.827, 6.888, 8.549], [9.078, 3.6, 7.895], [8.0, 7.097, 3.048], [4.2, 5.469, 0.762], [3.705, 1.768, 3.813], [0.195, 2.053, 6.94], [4.34, 10.283, 5.161], [6.164, 0.803, 8.001], [2.044, 10.525, 8.141], [10.409, 10.1, 7.084], [0.263, 5.443, 7.912], [0.91, 3.266, 8.964], [0.254, 4.324, 5.974], [10.108, 1.097, 9.325], [1.86, 1.092, 10.445], [3.45, 8.797, 2.454], [7.158, 3.124, 10.565], [6.638, 5.861, 10.458], [5.359, 1.662, 0.208], [8.901, 2.772, 5.262], [0.37, 3.082, 3.587], [4.386, 2.102, 6.415], [1.831, 9.044, 10.312], [6.597, 4.926, 4.115], [4.931, 7.876, 0.673], [8.434, 1.215, 7.144], [9.983, 7.613, 1.831], [4.015, 6.14, 3.465], [4.585, 3.903, 8.69], [0.956, 8.122, 8.294], [9.292, 5.1, 4.167], [5.265, 3.489, 2.646], [3.672, 4.143, 4.756], [6.21, 1.373, 4.727], [7.821, 9.279, 1.069]], "Si": [[0.042, 3.608, 7.608], [0.515, 6.639, 1.294], [6.832, 10.352, 1.93], [4.593, 1.213, 5.057], [5.092, 6.463, 10.473], [0.988, 3.659, 2.166], [7.598, 4.639, 0.333], [2.516, 10.428, 9.686], [10.033, 0.878, 7.73], [3.948, 8.971, 6.034], [5.266, 7.46, 7.384], [0.621, 2.064, 10.07], [1.25, 9.37, 7.285], [5.055, 3.408, 7.146], [3.262, 5.659, 2.096], [3.89, 5.789, 5.24], [9.98, 6.05, 9.293], [0.721, 6.025, 6.292], [10.019, 3.755, 4.646], [3.792, 3.337, 3.398], [7.943, 5.534, 3.372], [5.44, 10.1, 8.667]]}}, "notes_on_the_results": {"known_limit": "Over the 6 cells of amorphous Si₅₅B₄₅ oxynitride with 37% N, 9 of the 108 B atoms have only two neighbours. The learned potential's fast quench often leaves such atoms, so boron's coordination here, and the properties that depend on it, needn't be a real glass's."}, "run_times": ["melt and quench on the learned potential PET-MAD-S 1.6, 6 runs (97 to 100 atoms): 3,770 to 8,884 s each on 4 vCPUs (AMD EPYC, Intel Xeon).", "r²SCAN+rVV10 relaxation in VASP, 6 runs (97 to 100 atoms): 177 to 1,205 s each on 16 vCPUs (AMD EPYC, Intel Xeon).", "r²SCAN response to a field in VASP, 4 runs (97 to 100 atoms): 568 to 1,666 s each on 16 vCPUs (AMD EPYC, Intel Xeon).", "r²SCAN+rVV10 force constants in VASP, 4 runs (97 to 100 atoms): 301 to 498 s each on 16 vCPUs (AMD EPYC, Intel Xeon).", "r²SCAN+rVV10 elastic constants in VASP, 6 runs (97 to 100 atoms): 491 to 2,073 s each on 16 vCPUs (AMD EPYC, Intel Xeon).", "HSE06 levels in VASP, 4 runs (97 to 100 atoms): 86 to 134 s each on 16 vCPUs (AMD EPYC, Intel Xeon).", "r²SCAN optical spectrum in VASP, 4 runs (97 to 100 atoms): 295 to 514 s each on 16 vCPUs (AMD EPYC, Intel Xeon)."]}